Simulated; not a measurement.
{"formula": "Fr2NaGa3F12", "space_group": "R-3m", "property": "refractive index and optical absorption", "method": {"name": "r²SCAN by independent particles, moved to HSE06's gap, without excitons, local fields, phonons or spin–orbit coupling", "program": "dft", "known_error": "In our tests on 54 crystals with direct gaps over 1.2 eV, it missed the refractive index measured below the gap by 3% on average, while Abbe numbers were about a quarter too high, and absorption near the edge was often only half the measured."}, "notes": ["The onsets rest on HSE06's gap, which is too narrow in such halides, and leave out excitons, which lower a real edge and so take back part of that error. In our tests on five, that gap lay from 1.5 eV under the measured edge of absorption to 0.3 above it.", "The remaining notes are on the crystal's structure and ground state.", "Nearly all the compounds of Fr from which the hull is built are copies of like elements' compounds, so a missing competing phase is likelier than usual.", "The gap of a halide in r²SCAN is typically 25 to 35% too narrow, by our tests."], "caution": "Some of these results are doubtful; see the notes after them.", "values": {"refractive_index_at_long_wavelengths": 1.47, "electronic_permittivity": 2.17, "refractive_index_at_589_nm": 1.48, "refractive_index_at_589_nm_by_polarisation": {"across c": 1.48, "along c": 1.49}, "birefringence_at_long_wavelengths": 0.008, "birefringence_at_589_nm": 0.008, "abbe_number": 94, "onset_of_direct_absorption_at_1_per_μm_eV": 8.09, "onset_above_band_gap_eV": 0.2, "onset_of_direct_absorption_at_10_per_μm_eV": 8.93, "direct_absorption_at_589_nm_per_μm": 0, "efficiency_of_an_ideal_solar_cell_0.5_μm_thick_by_direct_absorption_percent": 0.0}, "structure": {"cell": {"a": 7.341, "c": 18.431}, "sites": [["Fr", "6c", 0, 0, 0.3776], ["Na", "3a", 0, 0, 0], ["Ga", "9d", 0.5, 0, 0.5], ["F", "18h", 0.1272, 0.8728, 0.1771], ["F", "18h", 0.1488, 0.8512, 0.9318]], "relaxed_in": "r²SCAN", "starting_structure": "a guess, made by putting other elements into another crystal's structure, with its cell estimated from like compounds, by learned potentials and a fit to DFT's volumes"}, "ground_state": {"method": "r²SCAN", "program": "dft", "energy_above_hull_meV_per_atom": 0, "magnetic_order": "none"}, "notes_on_the_results": {"notes": ["Every transition is moved up by 1.40 eV, which makes the least direct gap 7.94 eV, as in HSE06. The band gap in HSE06 is 7.89 eV, and without phonons nothing is absorbed between the two.", "The transition across r²SCAN's least direct gap, at Γ, is forbidden or nearly so: its Kane energy 2|p|²/m is under 0.01 eV. The first transition at that point whose mean Kane energy is 1 eV or more lies 0.13 eV higher.", "Some polarisation reaches 1 per μm at 8.08 eV, and at 8.38 eV all of them do, a spread of 0.30 eV. By axis, it is first reached at 8.08 eV across c and 8.38 eV along c.", "Up to 15 eV, the mean ε₂, smoothed by 0.1 eV, has a peak of 4.1 at 14.8 eV.", "Spin–orbit coupling, which is left out, narrows the least direct gap by 0.15 eV, and may move the onsets by as much."]}, "run_times": {"this_property": ["HSE06 single point with band energies (18 atoms, 16 k-points, bands at 2 k-points): 23 s on 16 vCPUs (Intel Xeon).", "r²SCAN single point with independent-particle optics, 2 runs (18 atoms, 4×4×4 k-mesh): 32 s (1 k-point for the optics, 44 empty bands) and 8.4 min (68 empty bands, k·p interpolation between the k-points) on 4 vCPUs.", "Together these used 42 vCPU-minutes."]}}